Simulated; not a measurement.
{"material": "amorphous La₄₂Sc₂₉Al₁₆Hf₁₃ oxynitride with 12% N", "family": "amorphous high-κ oxides", "design": {"base": "La", "second": "Hf", "second_percent": 13, "third": "Sc", "third_percent": 29, "fourth": "Al", "fourth_percent": 16, "nitrogen": 12}, "nominal_atomic_percent": {"Al": 6.46, "Hf": 5.25, "La": 16.96, "N": 7.15, "O": 52.46, "Sc": 11.71}, "method": "One cell of this glass, which learned potentials quenched from the melt and DFT then relaxed. One cell's values scatter about the glass's. Springs kept the hot anions from pairing. So fast a quench leaves more disorder than a real glass has, and the composition may really crystallise or unmix. VASP then calculated the cells in r²SCAN+rVV10 at one k-point, without spin. A cell counts as relaxed if no force is over 0.15 eV/Å. A learned potential proposes how the ions follow a strain or a field, and directions in which it slides are pinned. That can leave one cell's modulus a fifth too high. The moduli are Voigt's averages, an upper bound. Neighbours are counted within 1.32 times the cation's usual distance to its three nearest anions, and their means are over the cations. The mean bond length averages each kind of bond's median. The formation energy is from the elements' crystals and molecules, whose runs had their own cutoff and k-meshes, with no correction. The electrons' responses are plain r²SCAN's. The spectrum is of independent electrons on a finer mesh, with the empty bands raised by HSE06's shift. Tauc's line is fitted where α is 30,000 to 200,000 per cm, and no gap is given where it ends well below the cells' lowest transitions. The index is at 633 nm, from ε∞ in a finite field, with that spectrum's dispersion.", "check_against_measurements": {"summary": "Against measurements on dense films and bulk glasses of oxides and oxynitrides, this method's mean error, and its root-mean-square error in a change, were: density 1% low and 5% (45 cases); Young's modulus 18% low and 21% (29 cases); index 1% high and 3% (34 cases); dielectric constant κ 3% low and 37% (76 cases); Tauc gap 13% low and 23% (31 cases, and 1 with no value). Over amorphous materials of all sorts, they were 1% high and 2% for 50 bond lengths, and 1% high and 13% for 53 coordination numbers. No formation energy or thermal conductivity was compared.", "properties": {"density": {"bar": "met", "least_change_taken_as_resolved": "12%"}, "Young's modulus": {"bar": "missed, with an error in a change of 21% (23% among films), against a bar of 11% and 64% for predicting no change", "least_change_taken_as_resolved": "26%"}, "refractive index": {"bar": "missed, with an error in a change of 4.1% among films, against a bar of 3.5% and 19% for predicting no change", "least_change_taken_as_resolved": "7%"}, "dielectric constant κ": {"bar": "missed, with an error in a change of 37% (45% among films), against a bar of 15% and 90% for predicting no change", "least_change_taken_as_resolved": "57%"}, "Tauc gap": {"bar": "missed, with an error in a change of 23%, against a bar of 9% and 39% for predicting no change", "least_change_taken_as_resolved": "26%"}, "mean bond length": {"bar": "missed, with an error in a change of 2.7% among films, against a bar of 2% and 22% for predicting no change", "least_change_taken_as_resolved": "4%"}, "mean coordination number": {"bar": "missed, with an error in a change of 13% (15% among films), against a bar of 10% and 69% for predicting no change", "least_change_taken_as_resolved": "17%"}}}, "known_limit": "In the comparison with measurements, five of nine films with much La or Zr had a calculated κ of 1.6 to 1.8 times the measured one, though two of LaLuO₃ had a third too little. So a rise in κ that comes from adding either may not be real.", "atoms_in_the_cell": {"Al": 6, "Hf": 5, "La": 17, "N": 7, "O": 52, "Sc": 12}, "density_g_per_cm3": 5.546, "youngs_modulus_gpa": 109.745, "mean_coordination": 5.65, "mean_bond_length_angstrom": 2.251, "formation_energy_ev_per_atom": -3.405, "static_dielectric_constant": 19.268, "refractive_index": 2.082, "tauc_gap_ev": 3.896, "bulk_modulus_gpa": 94.542, "shear_modulus_gpa": 41.998, "electronic_dielectric_constant": 4.167, "hse06_gap_between_levels_at_gamma_ev": 3.588, "failures": [], "structure_from_the_learned_potential": {"cubic_cell_side_angstrom": 11.334, "positions_angstrom": {"Al": [[2.03, 8.592, 1.615], [7.155, 2.463, 1.086], [10.381, 3.853, 7.431], [9.873, 1.156, 8.709], [3.908, 10.173, 11.288], [5.862, 9.532, 5.548]], "Hf": [[0.142, 9.397, 7.722], [0.908, 8.712, 4.666], [4.115, 1.02, 6.229], [7.384, 7.106, 3.693], [8.904, 11.208, 0.482]], "La": [[2.088, 0.743, 9.212], [6.873, 4.852, 10.393], [6.704, 8.733, 0.579], [4.157, 7.138, 9.541], [3.79, 2.618, 0.577], [10.553, 3.029, 11.265], [1.319, 5.521, 1.349], [4.464, 4.166, 7.139], [9.965, 3.362, 4.034], [6.009, 0.599, 9.222], [10.408, 6.243, 9.393], [7.082, 6.881, 7.278], [6.115, 3.818, 3.761], [4.226, 6.938, 4.626], [2.37, 3.13, 4.143], [1.079, 0.36, 1.967], [5.049, 11.302, 2.988]], "N": [[0.52, 4.96, 10.668], [4.344, 10.62, 5.292], [8.369, 7.401, 2.002], [3.418, 5.07, 11.06], [0.271, 10.155, 5.74], [5.229, 8.364, 6.858], [8.811, 1.764, 1.497]], "O": [[10.041, 2.926, 8.911], [10.799, 8.502, 9.39], [5.92, 1.716, 7.02], [9.515, 0.294, 5.046], [8.287, 0.859, 8.081], [9.281, 9.209, 0.182], [9.05, 5.102, 11.003], [0.393, 1.758, 3.83], [3.064, 1.311, 2.537], [3.127, 2.809, 8.887], [11.279, 0.314, 7.971], [3.112, 7.249, 2.005], [7.509, 10.588, 10.412], [2.862, 5.835, 8.103], [9.307, 5.282, 7.128], [3.96, 0.001, 7.967], [4.01, 0.513, 10.769], [0.546, 4.686, 7.829], [5.787, 6.104, 2.969], [2.02, 9.519, 8.35], [4.856, 9.235, 10.166], [4.46, 2.622, 4.967], [2.433, 7.923, 5.745], [2.976, 5.048, 5.489], [10.123, 10.695, 2.176], [9.339, 9.526, 7.479], [0.48, 7.731, 1.405], [2.233, 9.811, 0.364], [5.853, 5.471, 5.642], [5.765, 2.026, 2.07], [11.327, 7.495, 6.652], [10.084, 0.642, 10.402], [7.765, 2.17, 4.377], [0.131, 5.187, 4.97], [7.19, 4.223, 1.47], [6.008, 8.597, 4.033], [5.671, 5.521, 8.567], [4.746, 9.787, 1.433], [5.744, 6.675, 11.334], [10.406, 8.183, 4.055], [8.296, 7.733, 5.443], [6.477, 2.477, 10.757], [3.627, 4.292, 2.472], [8.023, 7.456, 9.406], [10.6, 4.436, 2.009], [7.289, 10.566, 5.557], [7.398, 10.75, 2.062], [8.542, 5.355, 3.942], [10.309, 2.58, 6.245], [2.139, 1.527, 6.133], [1.756, 9.565, 3.071], [1.424, 1.914, 0.134]], "Sc": [[8.847, 5.41, 1.666], [9.286, 9.654, 5.53], [3.506, 9.474, 6.959], [9.977, 6.414, 5.449], [10.076, 8.595, 1.93], [7.788, 1.109, 6.183], [4.453, 5.874, 1.359], [8.893, 9.193, 9.455], [0.156, 0.899, 5.806], [8.568, 0.553, 3.227], [1.496, 5.938, 6.538], [2.089, 4.482, 9.467]]}}, "structure_relaxed_by_dft": {"cubic_cell_side_angstrom": 11.352, "positions_angstrom": {"Al": [[2.015, 8.606, 1.622], [7.164, 2.474, 1.09], [10.398, 3.867, 7.448], [9.893, 1.156, 8.733], [3.909, 10.178, 11.299], [5.886, 9.548, 5.523]], "Hf": [[0.137, 9.434, 7.745], [0.906, 8.726, 4.686], [4.125, 1.011, 6.25], [7.399, 7.106, 3.697], [8.905, 11.232, 0.495]], "La": [[2.106, 0.738, 9.219], [6.882, 4.872, 10.428], [6.724, 8.742, 0.568], [4.156, 7.131, 9.577], [3.778, 2.624, 0.574], [10.567, 3.037, 11.278], [1.314, 5.518, 1.353], [4.494, 4.171, 7.148], [9.975, 3.366, 4.056], [6.013, 0.617, 9.245], [10.418, 6.256, 9.408], [7.116, 6.9, 7.294], [6.134, 3.822, 3.768], [4.254, 6.944, 4.656], [2.384, 3.124, 4.168], [1.076, 0.365, 1.965], [5.057, 11.315, 2.977]], "N": [[0.52, 4.993, 10.689], [4.37, 10.642, 5.292], [8.385, 7.407, 2.005], [3.419, 5.09, 11.073], [0.255, 10.174, 5.752], [5.251, 8.365, 6.819], [8.826, 1.773, 1.503]], "O": [[10.077, 2.925, 8.921], [10.805, 8.525, 9.408], [5.925, 1.725, 7.052], [9.529, 0.313, 5.068], [8.311, 0.849, 8.093], [9.287, 9.229, 0.191], [9.063, 5.11, 11.021], [0.392, 1.767, 3.833], [3.057, 1.305, 2.535], [3.139, 2.808, 8.898], [11.289, 0.295, 7.996], [3.097, 7.261, 2.017], [7.518, 10.617, 10.427], [2.866, 5.843, 8.125], [9.331, 5.308, 7.147], [3.971, 11.335, 7.978], [4.013, 0.507, 10.786], [0.545, 4.707, 7.847], [5.791, 6.106, 2.973], [2.024, 9.521, 8.343], [4.848, 9.247, 10.157], [4.481, 2.613, 4.984], [2.451, 7.938, 5.747], [2.985, 5.046, 5.512], [10.13, 10.724, 2.193], [9.338, 9.531, 7.486], [0.468, 7.733, 1.405], [2.235, 9.82, 0.365], [5.887, 5.484, 5.663], [5.778, 2.034, 2.08], [0.009, 7.524, 6.643], [10.097, 0.647, 10.427], [7.774, 2.18, 4.389], [0.134, 5.192, 4.983], [7.207, 4.229, 1.48], [6.024, 8.605, 4.015], [5.696, 5.529, 8.579], [4.759, 9.79, 1.423], [5.741, 6.678, 0.02], [10.428, 8.188, 4.069], [8.313, 7.746, 5.441], [6.483, 2.484, 10.778], [3.597, 4.297, 2.468], [8.022, 7.484, 9.434], [10.625, 4.416, 2.011], [7.31, 10.591, 5.501], [7.409, 10.768, 2.057], [8.552, 5.355, 3.932], [10.327, 2.594, 6.262], [2.146, 1.507, 6.147], [1.715, 9.588, 3.066], [1.423, 1.943, 0.121]], "Sc": [[8.877, 5.408, 1.674], [9.301, 9.672, 5.541], [3.53, 9.474, 6.961], [10.009, 6.439, 5.453], [10.093, 8.623, 1.936], [7.81, 1.112, 6.192], [4.44, 5.893, 1.383], [8.902, 9.226, 9.473], [0.151, 0.9, 5.808], [8.578, 0.543, 3.238], [1.505, 5.953, 6.553], [2.096, 4.488, 9.482]]}}, "run_times": ["melt and quench on the learned potential PET-MAD-S 1.6 (with VASP's single points, to correct its pressure), 6 runs (97 to 99 atoms): 3,823 to 11,311 s each on 4 vCPUs (AMD EPYC, Intel Xeon).", "r²SCAN+rVV10 relaxation in VASP, 6 runs (97 to 99 atoms): 621 to 2,097 s each on 16 vCPUs (AMD EPYC, Intel Xeon).", "r²SCAN response to a field in VASP, 4 runs (97 to 99 atoms): 3,315 to 4,180 s each on 16 vCPUs (AMD EPYC).", "r²SCAN+rVV10 force constants in VASP, 4 runs (97 to 99 atoms): 932 to 1,334 s each on 16 vCPUs (AMD EPYC).", "r²SCAN+rVV10 elastic constants in VASP, 6 runs (97 to 99 atoms): 947 to 3,974 s each on 16 vCPUs (AMD EPYC, Intel Xeon).", "HSE06 levels in VASP, 4 runs (97 to 99 atoms): 281 to 511 s each on 16 vCPUs (AMD EPYC, Intel Xeon).", "r²SCAN optical spectrum in VASP, 4 runs (97 to 99 atoms): 936 to 1,893 s each on 16 vCPUs (AMD EPYC, Intel Xeon)."]}